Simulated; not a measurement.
{"formula": "ZrBe", "space_group": "Cmcm", "property": "relaxed structure and formation energy", "method": {"name": "r²SCAN", "program": "dft", "known_error": "On alloys and other crystals with few anions or none in our tests, it missed measured formation enthalpies by 0.05 eV per atom and volumes by 1.5% on average. Its competing phases and elements may have used one too. Put on one zero, their energies agreed within 0.13 meV per atom in nine of ten, but about one magnetic run in fifty ended in another state."}, "notes": ["The hull is built from a list of measured and predicted phases of these elements, in the same method. Most of those were relaxed by a learned potential and then loosely by DFT, which in a few left the potential's cell as it was.", "In our tests the cohesive energies of 22 transition metals missed by 0.4 eV per atom on average, and a compound carries its elements' errors in proportion.", "The states at the Fermi level are averaged over about 0.1 eV.", "The formation energy is relative to ω-Zr (lower in r²SCAN than its usual form) and hcp Be.", "r²SCAN can give a metal moments that are too large, or that the real one lacks, and can choose the wrong order."], "caution": "Some of these results are doubtful; see the notes after them.", "values": {"formation_energy_eV_per_atom": -0.093, "energy_above_hull_meV_per_atom": 64, "cohesive_energy_eV_per_atom": 4.84, "band_gap_eV": 0.0, "states_at_fermi_level_per_eV_per_atom": 0.72, "unenhanced_sommerfeld_coefficient_mJ_per_K2_per_mol_of_atoms": 1.7, "density_g_per_cm3": 5.13, "volume_Å3_per_atom": 16.23, "magnetic_order": "antiferromagnetic", "kind_of_order_is_decided_in_this_method": false, "net_moment_μB_per_formula_unit": 0.0, "dimensions_of_bonding": 3, "is_polar": false, "nearest_neighbours_Å": {"Be–Be": 2.24, "Zr–Be": 2.69}, "neighbours": {"Zr": "7 Be (4 at 2.69, 2 at 2.72 and 1 at 2.99 Å) and 6 Zr (4 at 3.26 and 2 at 3.35 Å)", "Be": "2 Be at 2.24 Å (115° apart) and 7 Zr (4 at 2.69, 2 at 2.72 and 1 at 2.99 Å)"}, "lowest_mixture_of_other_formulas": [{"formula": "ZrBe5", "space_group": "P6/mmm", "share_of_atoms": 0.6, "formation_energy_eV_per_atom": -0.262, "structure_is_from": "the Materials Project"}, {"formula": "Zr", "share_of_atoms": 0.4}], "energy_above_that_mixture_meV_per_atom": 64}, "structure": {"cell": {"a": 3.348, "b": 10.267, "c": 3.778}, "sites": [["Zr", "4c", 0, 0.1495, 0.25], ["Be", "4c", 0, 0.441, 0.25]], "relaxed_in": "r²SCAN", "before_relaxation": {"source": "a calculated one from the Open Quantum Materials Database", "space_group": "Cmcm", "cell": {"a": 3.32, "b": 10.248, "c": 3.781}, "sites": [["Zr", "4c", 0, 0.1517, 0.25], ["Be", "4c", 0, 0.4411, 0.25]]}}, "notes_on_the_results": {"notes": ["DFT reaches this structure both by itself and after a learned potential has taken the relaxation's first steps. No distortion of lower symmetry was looked for, except any that an order of spins or orbitals brings, so the crystal may be unstable against one.", "Another structure of this formula, one built by analogy with a form of ZrZn, in space group Pm-3m, lies 32 meV per atom below the crystal. That structure has a formation energy of −0.125 eV per atom and 15.8 Å³ per atom, and is listed with 2 atoms in its primitive cell. On its own mesh of k-points, that structure's gap is zero in r²SCAN.", "The magnetic order is undecided, since the lowest states are too close to rank with confidence."]}, "run_times": {"relaxation_and_ground_state": ["r²SCAN single point, 9 runs: from 5 s (4 atoms, 160 k-points, spin-polarised) to 16 s (4 atoms, 672 k-points, spin-polarised, light settings) on 4 vCPUs (AMD EPYC), summing to 83 s.", "r²SCAN single point, 7 runs (spin-polarised): from 6 s (8 atoms, 336 k-points, light settings) to 16 s (8 atoms, 1,650 k-points) on 16 vCPUs (AMD EPYC), summing to 70 s.", "r²SCAN relaxation, 4 runs (spin-polarised): from 6 s (4 atoms, 576 k-points, 4 steps) to 24 s (4 atoms, 3,300 k-points, 5 steps) on 16 vCPUs (AMD EPYC), summing to 49 s.", "r²SCAN relaxation (4 atoms, 216 k-points, spin-polarised, 4 steps): 8 s on 4 vCPUs (AMD EPYC).", "r²SCAN single point with band energies (8 atoms, 1,650 k-points, bands at 307 k-points, spin-polarised): 17 s on 16 vCPUs (AMD EPYC).", "Together these used 42 vCPU-minutes."]}}